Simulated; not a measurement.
{"formula": "Li3PrBi2", "space_group": "P-3m1", "property": "Bader charges", "method": {"name": "r²SCAN, with Bader's analysis of the density", "program": "our DFT code", "known_error": "In our tests on ten compounds of lanthanides with 4f in the core, our DFT code's charge on the lanthanide was 0.03 to 0.08 e higher than VASP's, and no other element's differed by more."}, "notes": ["A Bader charge is not an oxidation state: in a salt it's usually smaller, and in an alloy it also counts how the atoms share the space.", "Our own script averages the atoms' charges, and gives any maximum of the density on a bond between two like atoms of a non-metal or metalloid to those atoms.", "Electrons between the atoms, as in an electride, count as an atom's unless the density has a maximum there.", "The values leave out spin–orbit coupling.", "The remaining notes are on the crystal's structure and ground state.", "Pr is calculated as trivalent, with its 4f electrons held in the core, so their moment and levels are left out. Its PAW file is pslibrary's, regenerated with an added f projector that was set by agreement with VASP.", "The ground state's values with spin–orbit coupling are our DFT code's without it, plus the changes that VASP finds in r²SCAN, since our DFT code can't add it with our PAW files that hold 4f electrons in the core."], "caution": "The crystal's structure or ground state is in some doubt; see the notes after the results.", "structure": {"cell": {"a": 4.703, "c": 7.523}, "sites": [["Li", "1a", 0, 0, 0], ["Li", "2d", "1/3", "2/3", 0.1453], ["Pr", "1b", 0, 0, 0.5], ["Bi", "2d", "1/3", "2/3", 0.7555]], "relaxed_in": "r²SCAN", "starting_structure": "a measured one from the Crystallography Open Database"}, "values": {"mean_charges_e": {"Li": 0.86, "Pr": 1.56, "Bi": -2.07}, "mean_basin_volumes_Å3": {"Li": 4.0, "Pr": 24.1, "Bi": 54.0}}, "ground_state": {"method": "r²SCAN", "program": "our DFT code", "energy_above_hull_meV_per_atom": 0, "magnetic_order_without_4f_moments": "none"}, "notes_on_the_results": {"notes": ["The remaining notes are on the crystal's structure and ground state.", "The ground state's bands, in r²SCAN, touch or overlap only slightly, and that functional can close a real gap."]}, "run_times": {"this_property": ["Our DFT code, r²SCAN single point with Bader charges (6 atoms, 756 k-points): 10 s on 4 vCPUs (AMD EPYC)."]}}